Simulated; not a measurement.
{"formula": "Sc2Ni2In", "space_group": "P4/mbm", "property": "surface energy and work function", "of": {"face": "(1 1 0)", "terminations": ["2 In, with Sc at 0.80 Å beneath it as cut", "Sc, with Ni at 0.48 Å beneath it as cut"]}, "method": {"name": "r²SCAN on a slab", "program": "dft", "known_error": "In our r²SCAN tests, work functions were 0.2 eV too low on average and up to 0.7 (37 faces of 16 crystals), and five elements' mean surface energies within 21% of measurement; compounds' are untested."}, "notes": ["The slab has no spin, so any moment that Ni would take up at the face is left out.", "The surface stress is rough: in our test on one face of a metal, it went from 0.8 to 1.9 N/m with the mesh and the thickness.", "The cut breaks 23.9 Sc–In (3.12 Å), 12.0 Ni–In (2.83 Å) and 12.0 Sc–Ni (2.66 Å) bonds per nm², for the two new faces together.", "The slab's two sides differ, so its energy and stress are their means, and any pair of numbers is in the order of the terminations.", "The slab is bare and stoichiometric. A learned potential (PET-OMat) chose its cut and starting positions, from which r²SCAN relaxed it, with its middle held. A reconstruction may have been missed, and no other thickness was tried.", "The remaining notes are on the crystal's structure and ground state.", "A real form can lie above another if it is made at high pressure or temperature. DFT can also misrank two forms, as r²SCAN puts rutile above anatase, and hcp Co above bcc."], "caution": "The crystal's structure or ground state is in some doubt; see the notes after the results.", "values": {"mean_surface_energy_J_per_m2": 1.62, "work_function_eV": [4.37, 3.2], "mean_tensile_surface_stress_averaged_over_directions_N_per_m": 1.1, "outer_atoms_move_out_from_slab_middle_A": [{"In": -0.09}, {"Sc": -0.3}]}, "structure": {"cell": {"a": 7.143, "c": 3.31}, "sites": [["Sc", "4g", 0.1706, 0.6706, 0], ["Ni", "4h", 0.3773, 0.8773, 0.5], ["In", "2b", 0, 0, 0.5]], "relaxed_in": "r²SCAN", "starting_structure": "a calculated one from the Materials Project", "slab": {"atoms": 30, "thickness_A": 15.2, "surface_cell": {"a": 3.31, "b": 10.1, "gamma": 90.0}}}, "ground_state": {"method": "r²SCAN", "program": "dft", "energy_above_hull_meV_per_atom": 14, "magnetic_order": "none"}, "notes_on_the_results": {"notes": ["Another cut of this face gives 1.61 J/m².", "The remaining notes are on the crystal's structure and ground state.", "Another structure of this formula, one built by analogy with a form of Lu₂Ni₂In, in space group Cmmm, lies 9 meV per atom below the crystal."]}, "run_times": {"this_property": ["The learned potential PET-OMat, first guess at the structure, which DFT may not use (10 atoms): 7 s on 4 vCPUs (Intel Xeon).", "The learned potential PET-OMat, screening and relaxations of candidate slabs, 3 runs (at most 112 atoms): from 38 s (1 face) to 2.4 min (10 faces) on 16 vCPUs, summing to 3.8 min.", "r²SCAN relaxation in a fixed cell, 4 runs (cell with vacuum): from 46 s (20 atoms, 66 k-points, 4 steps) to 78 s (30 atoms, 44 k-points, 5 steps) on 16 vCPUs (AMD EPYC), summing to 4.1 min.", "r²SCAN single point, 7 runs: from 22 s (10 atoms, 1,360 k-points) to 97 s (50 atoms, 48 k-points, cell with vacuum) on 16 vCPUs (AMD EPYC), summing to 6.7 min.", "Together these used 3.9 vCPU-hours.", "These runs were for 4 cuts of its faces together."]}}